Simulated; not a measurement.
{"formula": "Li8Bi2PdO10", "space_group": "C2/m", "property": "surface energy and band edges", "of": {"face": "(2 0 -5)", "termination": "Li8Bi2PdO10, with Li8Bi2PdO10 at 2.17 Å beneath it as cut"}, "method": {"name": "r²SCAN on a slab, with HSE06 for the band edges that are marked so", "program": "dft", "known_error": "In our tests on ten faces, ionisation energies were on average 0.4 eV off in HSE06 and 0.8 in r²SCAN, and up to 1.1 and 1.7 too low (MgO), and seven faces' affinities 0.3 and 0.4 eV off on average, and up to 0.9 and 1.2; the surface energy is untested."}, "notes": ["The band edges given are the crystal's own.", "The surface stress is rough: in our test on one face of a metal, it went from 0.8 to 1.9 N/m with the mesh and the thickness.", "The slab is bare and stoichiometric. A learned potential (PET-OMat) chose its cut and starting positions, from which r²SCAN relaxed it, with its middle held. A reconstruction may have been missed.", "The remaining notes are on the crystal's structure and ground state.", "In our tests on compounds of Rh, Ir, Pd, Pt or Au with oxygen or a halogen, the gap in r²SCAN was typically 30 to 50% narrower than HSE06's, which may itself be too wide."], "caution": "Some of these results are doubtful; see the notes after them.", "values": {"surface_energy_J_per_m2": 1.13, "ionisation_energy_eV": 5.45, "electron_affinity_eV": 3.95, "ionisation_energy_hse06_eV": 6.28, "electron_affinity_hse06_eV": 3.71, "work_function_eV": 5.12, "gap_at_face_eV": 0.0, "tensile_surface_stress_averaged_over_directions_N_per_m": 1.4, "outer_atoms_move_out_from_slab_middle_A": {"Li": {"least": -0.14, "greatest": 0.27}, "O": {"least": -0.1, "greatest": 0.62}, "Bi": {"least": -0.02, "greatest": 0.09}, "Pd": -0.09}}, "structure": {"cell": {"a": 9.665, "b": 4.212, "c": 11.031, "beta": 105.58}, "sites": [["Li", "4i", 0.0831, 0, 0.613], ["Li", "4i", 0.2484, 0, 0.907], ["Li", "4i", 0.3798, 0, 0.5391], ["Li", "4i", 0.4513, 0, 0.1972], ["Bi", "4i", 0.1834, 0, 0.2804], ["Pd", "2a", 0, 0, 0], ["O", "4i", 0.0362, 0, 0.8299], ["O", "4i", 0.1293, 0, 0.4463], ["O", "4i", 0.2121, 0, 0.0917], ["O", "4i", 0.326, 0, 0.7389], ["O", "4i", 0.4002, 0, 0.3592]], "relaxed_in": "r²SCAN", "starting_structure": "a measured one from the Crystallography Open Database", "slab": {"atoms": 168, "thickness_A": 17.3, "surface_cell": {"a": 4.21, "b": 23.81, "gamma": 95.1}}}, "ground_state": {"method": "r²SCAN", "program": "dft", "energy_above_hull_meV_per_atom": 0, "magnetic_order": "none"}, "notes_on_the_results": {"notes": ["The face has states of its own at the Fermi level. Moments or a larger reconstruction could open a gap and lower the energy.", "HSE06 was run on a mesh that is coarse for a slab with no gap, so its band edges are less sure.", "The cut breaks 12.0 Li–O (1.98 to 2.40 Å), 4.0 Bi–O (2.03 to 2.17 Å) and 2.0 Pd–O (2.00 Å) bonds per nm², besides 2.0 Li–O (2.55 Å) contacts, for the two new faces together.", "The values leave out spin–orbit coupling, which takes the crystal's gap from 1.50 to 1.48 eV, and can move both band edges."]}, "run_times": {"this_property": ["The learned potential PET-OMat, first guess at the structure, which DFT may not use (21 atoms): 11 s on 4 vCPUs (AMD EPYC).", "The learned potential PET-OMat, screening and relaxations of candidate slabs, 4 runs: from 60 s (at most 128 atoms, 1 face) to 8.7 min (at most 128 atoms, 17 faces) on 16 vCPUs, summing to 15 min.", "r²SCAN relaxation in a fixed cell, 7 runs (cell with vacuum): from 10 s (21 atoms, 16 k-points, 7 steps) to 3.8 min (168 atoms, 18 k-points, 5 steps) on 16 vCPUs (AMD EPYC), summing to 9.1 min.", "r²SCAN single point, 4 runs (21 atoms): from 11 s (9 k-points, cell with vacuum) to 18 s (75 k-points) on 4 vCPUs (AMD EPYC), summing to 57 s.", "r²SCAN single point, 8 runs: from 13 s (42 atoms, 25 k-points, cell with vacuum) to 5.3 min (168 atoms, 39 k-points, cell with vacuum) on 16 vCPUs (AMD EPYC), summing to 11 min.", "r²SCAN single point with band energies, 2 runs (cell with vacuum): 29 s (42 atoms, 25 k-points, bands at 43 k-points) and 2.2 min (168 atoms, 6 k-points, bands at 14 k-points) on 16 vCPUs (AMD EPYC).", "r²SCAN single point with band energies, 2 runs (21 atoms, bands at 1 k-point): 10 s (50 k-points) and 19 s (100 k-points) on 4 vCPUs (AMD EPYC).", "HSE06 single point with band energies (21 atoms, 100 k-points, bands at 4 k-points): 54 s on 16 vCPUs (AMD EPYC).", "HSE06 single point, 3 runs (cell with vacuum): from 12 s (21 atoms, 9 k-points) to 3.8 min (105 atoms, 5 k-points) on 16 vCPUs (AMD EPYC), summing to 6.3 min.", "Together these used 12 vCPU-hours.", "These runs were for 3 cuts of its faces together."]}}